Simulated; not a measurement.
{"material": "amorphous SiO₂/largely crystalline HfO₂ with an oxide layer of 50% La and 50% Pm", "family": "dipole layers between amorphous silica and largely crystalline hafnia", "design": {"dopant": "La", "codopant": "Pm", "share": 50}, "added_cations_1e14_per_cm2": {"La": 3.63, "Pm": 3.63}, "method": "Learned potentials made this structure. NEP89 quenched the two films, and PET-MAD relaxed them, and then, with every mass set to 25 u, melted the middle of the stack at 5000 K, held it at 3200 K for 4.5 ps, cooled it to 1400 K in 9 ps and then to 100 K, and relaxed it. r²SCAN in our DFT code at 500 eV (PAW, Γ point, dipole correction) then relaxed it for up to 12 steps, towards 0.12 eV/Å. Atoms tagged 0 stayed where the potentials put them, and those tagged 2 moved as one body. The undoped stacks' and crystalline oxides' values were calculated beforehand in our DFT code, with the same PAW files. A threshold shift is the vacuum step of a blank, which is the same stack with a layer of HfO₂, less this stack's. The learned potential is poor for open 4f shells, so it melted La in place of Pm, and only the DFT relaxation tells the two apart. There Pm is trivalent, with its 4f electrons held in the core, so their levels are left out of the gap.", "check_against_measurements": "This method missed its check: for six elements, differences between mean shifts were 0.32 V off, where 0.25 was allowed and predicting no change gives 0.44. That supports a large change's direction, and not its size. The other quantities are unchecked. No measured shift was compared for Pm.", "limits": "There is no silicon channel, gate metal or fixed charge, and the layer was put at the interface by hand. The potentials have no explicit long-range electrostatics. PET-MAD's energies favour large dipoles more than r²SCAN's do, so it probably exaggerates differences between layers. The slab's free faces can set its gap. The melt's height is fixed by an assumed volume for each oxide, which the added thickness mostly repeats.", "note": "This is one small glass. Its step scatters from glass to glass by 0.6 to 1.2 V, depending on the layer, so only the mean of many is a prediction. A state's shares are as our DFT code divides it among the atoms, and another division would give other shares.", "caution": "Some of these results are doubtful; see the notes after them.", "zero_of_the_shifts": "The blank only adds HfO₂ to HfO₂, which should shift nothing, yet its vacuum step lies 0.26 ± 0.05 V from that of the stack with no layer, for an unknown cause. So the zero of these shifts is unsure by about that much, and those from the blank were mostly more negative than the measured ones.", "threshold_shift_of_all_cells_V": {"mean": -0.675, "standard_error": 0.064, "cells": 128, "mean_from_the_stack_with_no_layer": -0.411}, "r2SCAN": {"vacuum_step_hafnia_less_silica_eV": -1.72, "slab_gap_eV": 4.076, "highest_filled_state_shares": {"O": 0.95, "Si": 0.02, "Hf": 0.02, "La": 0.0, "Pm": 0.01}, "lowest_empty_state_shares": {"O": 0.08, "Si": 0.0, "Hf": 0.01, "La": 0.9, "Pm": 0.0}, "threshold_shift_V": 0.076, "largest_force_left_eV_per_angstrom": 0.539, "dopants": {"La": {"effective_coordination_number": 4.82, "oxygen_bond_angstrom": 2.397, "share_of_its_oxygens_on_Si": 0.5, "share_of_its_oxygens_on_Hf": 0.65}, "Pm": {"effective_coordination_number": 5.44, "oxygen_bond_angstrom": 2.38, "share_of_its_oxygens_on_Si": 0.45, "share_of_its_oxygens_on_Hf": 0.6}}, "Si_O_Si_bridges": 37, "oxygens_on_one_Si": 22, "O_O_bonds": 0}, "structure_from_the_learned_potentials": {"cell_angstrom": [10.5, 10.5, 30.0], "elements": "O O O O O O Si Si Si O O O Si O Si Si Si Si O O O O O Si O O O Si O O Si O O O Si O O O Si O O Si O O O O O Si Si O Si O O O O O Si O O Si O Si O Si Si Si O O Si O O O O Hf Hf O Hf Hf O O Hf O O O Hf O O O O O O O Hf O Hf O O O O O Hf Hf O O O Hf Hf Hf O Hf O Hf O O O Hf O Hf O O O O O Hf O O O O O Hf O O Hf O Hf O O O Hf O O Hf Hf O O La La O O O O O Pm Pm O O La Pm O O Pm O O La", "tags": "11001100000011010001100001110101101101101100000100001011100001010101011112222112122221212122212121222122211211112112121221211112221211111111221211111111111111111111", "positions_angstrom": [[2.108, 5.418, 12.95], [3.403, 4.962, 10.663], [2.245, 6.961, 6.196], [9.739, 0.756, 5.41], [0.765, 1.225, 11.284], [7.041, 0.036, 13.18], [4.377, 3.445, 6.978], [8.325, 4.834, 6.758], [2.793, 5.748, 7.125], [3.972, 4.904, 6.345], [1.731, 2.239, 9.048], [9.006, 8.667, 5.737], [5.445, 6.68, 15.35], [2.081, 6.458, 15.41], [6.05, 4.673, 8.986], [7.702, 0.234, 11.762], [5.438, 9.182, 6.814], [8.047, 7.608, 6.534], [8.058, 1.578, 7.18], [1.116, 3.833, 11.074], [3.917, 7.55, 11.028], [2.16, 9.079, 7.947], [0.265, 2.458, 6.986], [9.608, 6.411, 8.769], [4.755, 3.789, 8.538], [7.068, 3.916, 9.967], [1.217, 9.135, 16.414], [0.308, 10.14, 11.483], [3.973, 8.956, 6.139], [7.694, 1.727, 11.164], [6.451, 1.424, 7.058], [7.41, 4.898, 14.056], [3.054, 3.002, 12.631], [10.213, 9.863, 7.617], [8.295, 3.135, 10.678], [9.627, 2.766, 9.801], [1.187, 9.284, 5.539], [5.597, 6.067, 9.703], [7.168, 3.328, 17.849], [9.506, 5.06, 7.871], [9.011, 6.43, 10.29], [2.484, 4.305, 11.864], [5.422, 9.258, 8.457], [1.712, 4.614, 7.596], [3.032, 2.526, 6.864], [6.487, 8.022, 6.408], [5.645, 2.652, 6.346], [3.885, 6.358, 9.994], [9.346, 2.083, 6.32], [3.34, 6.514, 8.437], [2.411, 8.58, 6.411], [6.914, 4.845, 7.605], [2.515, 0.736, 17.791], [8.411, 7.38, 8.143], [0.524, 9.451, 10.05], [6.909, 9.843, 10.524], [0.673, 2.52, 10.283], [0.404, 7.352, 8.54], [8.251, 6.157, 5.821], [1.647, 2.975, 7.619], [6.047, 0.08, 6.254], [0.383, 8.134, 17.387], [5.942, 1.275, 8.591], [8.619, 4.018, 13.446], [10.173, 9.781, 5.996], [5.602, 10.476, 9.558], [8.738, 3.546, 5.836], [4.459, 0.296, 10.591], [0.667, 8.96, 8.561], [7.023, 6.86, 15.924], [1.343, 9.546, 12.531], [4.514, 7.712, 16.31], [3.729, 8.902, 18.949], [2.075, 4.427, 23.058], [9.072, 4.421, 23.064], [0.323, 0.286, 22.766], [0.329, 7.011, 24.159], [7.141, 8.381, 20.447], [4.531, 1.436, 19.595], [7.326, 5.536, 22.779], [0.446, 7.999, 20.497], [7.326, 0.287, 22.773], [5.578, 5.867, 24.59], [0.308, 3.007, 22.575], [3.825, 1.758, 24.159], [7.617, 1.912, 18.465], [2.073, 0.618, 24.576], [1.19, 6.925, 18.119], [5.572, 3.055, 24.544], [2.599, 4.277, 17.162], [2.084, 8.311, 24.522], [3.842, 8.26, 22.571], [0.32, 1.759, 24.158], [10.024, 4.818, 16.985], [3.833, 7.013, 24.159], [1.981, 6.751, 20.777], [9.079, 8.308, 24.536], [0.828, 1.816, 15.453], [2.079, 5.871, 24.582], [2.067, 3.057, 24.525], [5.579, 9.672, 23.055], [9.927, 5.172, 19.007], [9.075, 0.613, 24.584], [3.828, 0.287, 22.764], [5.583, 8.309, 24.534], [9.081, 0.197, 19.119], [0.681, 0.609, 16.893], [5.578, 4.422, 23.067], [6.937, 7.269, 18.662], [3.011, 0.236, 19.664], [2.09, 9.383, 20.947], [8.422, 5.262, 15.874], [5.57, 0.612, 24.582], [7.374, 9.691, 18.846], [4.07, 5.974, 19.019], [7.322, 1.759, 24.166], [1.962, 1.758, 20.506], [9.074, 9.672, 23.057], [10.488, 1.572, 18.579], [9.082, 5.865, 24.588], [3.833, 3.008, 22.578], [9.426, 7.609, 16.821], [3.83, 5.535, 22.774], [7.598, 8.536, 17.151], [9.063, 9.302, 20.869], [5.725, 9.672, 20.978], [3.62, 9.919, 14.257], [9.066, 3.056, 24.542], [7.321, 3.006, 22.581], [2.077, 9.676, 23.051], [5.659, 6.954, 20.838], [0.325, 5.533, 22.773], [3.148, 6.168, 17.021], [1.025, 4.109, 19.565], [0.09, 2.544, 20.519], [9.271, 4.141, 20.74], [9.446, 6.822, 19.981], [6.472, 9.804, 16.148], [3.722, 7.635, 20.485], [8.952, 1.371, 20.716], [0.323, 8.258, 22.573], [7.331, 7.012, 24.166], [6.016, 5.506, 19.407], [7.332, 8.257, 22.576], [5.648, 3.689, 18.283], [7.148, 7.352, 11.004], [7.815, 1.067, 15.23], [5.673, 4.199, 20.888], [4.761, 5.349, 15.952], [9.783, 4.8, 14.341], [8.723, 4.168, 11.836], [7.555, 3.411, 16.279], [3.216, 0.706, 12.456], [2.915, 7.601, 13.436], [7.861, 4.734, 18.448], [0.106, 9.178, 18.738], [4.116, 9.901, 16.413], [6.505, 1.836, 20.641], [8.681, 2.454, 13.761], [9.132, 10.388, 16.896], [1.411, 4.136, 15.103], [5.234, 7.072, 13.809], [9.204, 10.044, 11.787], [3.28, 3.484, 19.205]]}, "structure_after_r2SCAN": {"cell_angstrom": [10.5, 10.5, 30.0], "elements": "O O O O O O Si Si Si O O O Si O Si Si Si Si O O O O O Si O O O Si O O Si O O O Si O O O Si O O Si O O O O O Si Si O Si O O O O O Si O O Si O Si O Si Si Si O O Si O O O O Hf Hf O Hf Hf O O Hf O O O Hf O O O O O O O Hf O Hf O O O O O Hf Hf O O O Hf Hf Hf O Hf O Hf O O O Hf O Hf O O O O O Hf O O O O O Hf O O Hf O Hf O O O Hf O O Hf Hf O O La La O O O O O Pm Pm O O La Pm O O Pm O O La", "tags": "11001100000011010001100001110101101101101100000100001011100001010101011112222112122221212122212121222122211211112112121221211112221211111111221211111111111111111111", "positions_angstrom": [[2.268, 5.511, 12.823], [3.433, 4.871, 10.555], [2.245, 6.961, 6.196], [9.739, 0.756, 5.41], [0.825, 1.229, 11.285], [7.153, 0.308, 13.21], [4.377, 3.445, 6.978], [8.325, 4.834, 6.758], [2.793, 5.748, 7.125], [3.972, 4.904, 6.345], [1.731, 2.239, 9.048], [9.006, 8.667, 5.737], [5.966, 6.785, 14.968], [2.493, 6.557, 15.172], [6.05, 4.673, 8.986], [7.704, 0.289, 11.723], [5.438, 9.182, 6.814], [8.047, 7.608, 6.534], [8.058, 1.578, 7.18], [1.122, 3.821, 11.087], [3.723, 7.473, 11.019], [2.16, 9.079, 7.947], [0.265, 2.458, 6.986], [9.608, 6.411, 8.769], [4.755, 3.789, 8.538], [7.101, 3.997, 10.004], [1.738, 9.188, 15.998], [0.312, 10.146, 11.472], [3.973, 8.956, 6.139], [7.72, 1.817, 11.177], [6.451, 1.424, 7.058], [7.974, 5.227, 13.728], [3.069, 3.069, 12.668], [10.213, 9.863, 7.617], [8.352, 3.141, 10.593], [9.664, 2.71, 9.733], [1.187, 9.284, 5.539], [5.574, 6.027, 9.754], [7.748, 3.598, 17.454], [9.506, 5.06, 7.871], [9.183, 6.369, 10.311], [2.53, 4.326, 11.785], [5.422, 9.258, 8.457], [1.712, 4.614, 7.596], [3.032, 2.526, 6.864], [6.487, 8.022, 6.408], [5.645, 2.652, 6.346], [3.892, 6.318, 9.963], [9.346, 2.083, 6.32], [3.34, 6.514, 8.437], [2.411, 8.58, 6.411], [6.914, 4.845, 7.605], [3.091, 0.776, 17.422], [8.411, 7.38, 8.143], [0.509, 9.476, 10.041], [6.867, 9.982, 10.558], [0.688, 2.513, 10.272], [0.404, 7.352, 8.54], [8.251, 6.157, 5.821], [1.647, 2.975, 7.619], [6.047, 0.08, 6.254], [0.916, 8.183, 16.97], [5.942, 1.275, 8.591], [9.128, 4.168, 13.243], [10.173, 9.781, 5.996], [5.596, 10.467, 9.566], [8.738, 3.546, 5.836], [4.375, 0.318, 10.526], [0.667, 8.96, 8.561], [7.52, 7.068, 15.556], [1.394, 9.545, 12.489], [4.976, 7.802, 15.848], [4.334, 9.006, 18.538], [2.65, 4.589, 22.624], [9.647, 4.583, 22.63], [0.898, 0.448, 22.332], [0.903, 7.172, 23.725], [7.702, 8.569, 20.039], [5.189, 1.632, 19.201], [7.901, 5.698, 22.345], [1.026, 8.156, 20.067], [7.901, 0.449, 22.339], [6.152, 6.029, 24.156], [0.882, 3.169, 22.141], [4.399, 1.92, 23.725], [8.155, 2.149, 18.032], [2.648, 0.78, 24.142], [1.69, 7.032, 17.826], [6.146, 3.217, 24.11], [3.187, 4.345, 16.795], [2.658, 8.472, 24.088], [4.417, 8.422, 22.137], [0.894, 1.921, 23.724], [10.657, 4.899, 16.698], [4.408, 7.174, 23.724], [2.53, 6.879, 20.397], [9.654, 8.47, 24.102], [1.519, 1.884, 15.114], [2.654, 6.033, 24.148], [2.641, 3.219, 24.091], [6.153, 9.834, 22.62], [10.557, 5.316, 18.719], [9.65, 0.774, 24.15], [4.402, 0.449, 22.33], [6.158, 8.471, 24.1], [9.649, 0.324, 18.718], [1.256, 0.668, 16.515], [6.152, 4.584, 22.633], [7.522, 7.458, 18.272], [3.721, 0.354, 19.273], [2.679, 9.518, 20.502], [9.135, 5.599, 15.634], [6.144, 0.774, 24.148], [7.926, 9.886, 18.466], [4.629, 6.131, 18.631], [7.897, 1.92, 23.732], [2.565, 1.822, 20.079], [9.649, 9.834, 22.623], [11.066, 1.683, 18.165], [9.656, 6.027, 24.154], [4.407, 3.17, 22.144], [9.969, 7.603, 16.365], [4.405, 5.696, 22.34], [8.153, 8.736, 16.762], [9.652, 9.462, 20.445], [6.29, 9.876, 20.555], [3.86, 9.881, 13.847], [9.64, 3.218, 24.108], [7.895, 3.167, 22.147], [2.651, 9.838, 22.617], [6.229, 7.124, 20.441], [0.899, 5.695, 22.339], [3.707, 6.234, 16.644], [1.654, 4.239, 19.293], [0.708, 2.631, 20.112], [9.836, 4.236, 20.334], [10.008, 6.952, 19.67], [6.93, 9.943, 15.886], [4.266, 7.753, 20.076], [9.506, 1.519, 20.292], [0.897, 8.42, 22.139], [7.905, 7.174, 23.732], [6.594, 5.708, 19.014], [7.907, 8.419, 22.142], [6.218, 3.961, 17.83], [7.324, 6.502, 11.608], [8.212, 1.306, 15.008], [6.254, 4.325, 20.449], [5.299, 5.437, 15.538], [10.317, 4.96, 14.076], [8.862, 4.249, 11.651], [8.152, 3.751, 15.902], [3.137, 0.788, 12.285], [3.052, 7.734, 13.194], [8.462, 4.96, 18.112], [0.596, 9.265, 18.273], [4.591, 10.012, 15.924], [7.172, 2.057, 20.214], [9.262, 2.625, 13.576], [9.638, 10.466, 16.489], [1.91, 4.201, 14.84], [5.778, 7.087, 13.391], [9.23, 10.135, 11.824], [3.924, 3.615, 18.887]]}, "notes_on_the_results": {"known_limit": "Where our DFT code holds a lanthanide's 4f shell in the core, it uses pslibrary's PAW files with an added f projector. That projector was set by agreement with VASP, so a repeat in VASP isn't wholly independent. "}, "run_times": ["melt and quench of 2 cells with the learned potential PET-MAD, 64 runs (164 atoms): 2,078 to 4,706 s each on 4 vCPUs (AMD EPYC, Intel Xeon).", "r²SCAN relaxation in our DFT code, 128 runs (164 atoms): 149 to 1,070 s each on 16 vCPUs (AMD EPYC, Intel Xeon).", "HSE06 single point in our DFT code, 4 runs (164 atoms): 526 to 915 s each on 16 vCPUs (AMD EPYC, Intel Xeon)."]}